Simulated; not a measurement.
{"formula": "RhPt7B3", "space_group": "Cm", "property": "Bader charges", "method": {"name": "r²SCAN, with Bader's analysis of the density", "program": "our DFT code", "known_error": "In our tests on over 100 crystals, our DFT code's and VASP's mean charges of an element differed by 0.01 e in the median, and by about 0.3 e at most, in perchlorates, where our DFT code's match a calculation with all the electrons."}, "notes": ["Sites are numbered by element in the order of the structure's list, and are given only where an element's atoms differ by 0.05 e or more.", "A Bader charge is not an oxidation state: in a salt it's usually smaller, and in an alloy it also counts how the atoms share the space.", "Our own script averages the atoms' charges, and gives any maximum of the density on a bond between two like atoms of a non-metal or metalloid to those atoms.", "Electrons between the atoms, as in an electride, count as an atom's unless the density has a maximum there.", "The values leave out spin–orbit coupling."], "caution": "The crystal's structure or ground state is in some doubt; see the notes after the results.", "structure": {"cell": {"a": 11.851, "b": 6.423, "c": 4.376, "beta": 118.3}, "sites": [["Rh", "2a", 0, 0, 0], ["Pt", "2a", 0.2507, 0, 0.5027], ["Pt", "2a", 0.4952, 0, 1.0025], ["Pt", "2a", 0.7501, 0, 0.503], ["Pt", "4b", 0.3029, 0.2459, 1.0705], ["Pt", "4b", 0.5511, 0.248, 0.5782], ["B", "2a", 0.917, 0, 0.4092], ["B", "4b", 0.1345, 0.2477, 0.153]], "relaxed_in": "r²SCAN", "starting_structure": "a calculated one from the Alexandria database"}, "values": {"mean_charges_e": {"Rh": 0.07, "Pt": -0.19, "B": 0.42}, "charges_of_unlike_sites_e": {"Pt1": -0.18, "Pt2": -0.21, "Pt3": -0.22, "Pt4": -0.2, "Pt5": -0.17}, "mean_basin_volumes_Å3": {"Rh": 13.7, "Pt": 16.5, "B": 5.8}}, "ground_state": {"method": "r²SCAN", "program": "our DFT code", "energy_above_hull_meV_per_atom": 27, "magnetic_order": "none"}, "notes_on_the_results": {"notes": ["The remaining notes are on the crystal's structure and ground state.", "The crystal's relaxation moved far from the starting structure."]}, "run_times": {"this_property": ["Our DFT code, r²SCAN single point with Bader charges (11 atoms, 600 k-points): 22 s on 16 vCPUs (AMD EPYC)."]}}